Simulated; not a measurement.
{"formula": "Ti5Si2Bi", "space_group": "I4/mcm", "property": "optical response and colour of a metal", "method": {"name": "r²SCAN", "program": "dft", "known_error": "In our tests on 21 metals, its reflectance near 633 nm missed the measured one by 4 percentage points in the median, but by 19 to 28 in copper, TiN and AuAl₂, and in an earlier test by 38 in VN."}, "notes": ["The spectrum is that of independent particles, without local fields or spin–orbit coupling. The free electrons' damping isn't calculated, but taken as 0.1 eV. The transitions between bands are smeared by 0.1 eV, and their lifetimes, which would smooth peaks and dips, are left out.", "A reflectance is a flat surface's at normal incidence, and the colour is that of its mirror reflection in daylight. They and ε are means over polarisations. The film is free-standing and has that mean ε, and the sunlight is AM1.5G. The sphere is far smaller than the wavelength, and a value for a range is a mean over photon energy.", "The lowest plasmon is taken as the first energy at which ε₁ rises through zero with an ε₂ under 2, or under 5 if that zero is sharp. The strongest peak of energy loss can lie far higher. Over 8 eV ε₁ often grazes zero, so the plasmon can be many eV wide, and another zero could have counted. Its energy hasn't been tested against measurement."], "values": {"unscreened_plasma_energy_of_free_electrons_eV": 2.39, "least_unscreened_plasma_energy_over_polarisations_eV": 2.17, "polarisation_of_plasmon_and_onset": "along c", "lowest_plasmon_eV": 18.11, "interband_onset_eV": null, "reflectance_percent": {"450 nm": 43, "550 nm": 48, "633 nm": 48, "650 nm": 48}, "permittivity_at_633_nm": {"ε1": 4.8, "ε2": 18}, "interband_ε2": {"0.5 eV": 67, "0.75 eV": 37, "1 eV": 25, "1.25 eV": 23, "1.5 eV": 20, "2 eV": 18, "3 eV": 12, "5 eV": 9.4}, "colour_CIELAB": {"L*": 75, "a*": 0, "b*": 5, "C*": 5}, "sunlight_absorbed_by_an_opaque_piece_percent": 48, "daylight_through_a_10_nm_film_percent": 28, "width_of_hyperbolic_range_eV": 0.0, "absorption_of_a_small_sphere_in_water_um2_per_um3": {"400 to 700 nm": 15, "700 to 1350 nm": 6.2}, "mean_interband_ε2_from_800_to_2500_nm": 31}, "structure": {"cell": {"a": 6.648, "c": 12.238}, "sites": [["Ti", "4c", 0, 0, 0], ["Ti", "16l", 0.1631, 0.6631, 0.1382], ["Si", "8h", 0.3682, 0.8682, 0], ["Bi", "4a", 0, 0, 0.25]], "relaxed_in": "r²SCAN", "starting_structure": "a calculated one from the Alexandria database"}, "ground_state": {"method": "r²SCAN", "program": "dft", "energy_above_hull_meV_per_atom": 25, "magnetic_order": "none"}, "notes_on_the_results": {"notes": ["The free electrons' plasma energy is 2.39 eV (2.2 across c and 2.8 along c). The plasmon is given for light polarised along c, where the crystal conducts best. That polarisation's ε₁ first rises through zero at 0.96 eV, but with an ε₂ of 19 that is too damped to count as a plasmon. The lowest zero that is sharp, or has little loss, is the plasmon at 18.11 eV.", "For light polarised along c, the ε₂ of the transitions between bands is already over 1 at 0.3 eV, the lowest energy that is looked at, so no onset is given. A clear window, in which it stays under 1 just above the plasmon, is looked for only where the plasmon lies under 5 eV.", "At 633 nm, depending on the polarisation, it reflects 50% across c and 46% along c, a contrast of 4 points.", "The absorption of a small sphere of it in water has no strong, clear peak between 0.5 and 5 eV, but rises to 43 μm² per μm³ by 5 eV. The sphere's plasmon needs ε₁ near −3.5 and a small ε₂.", "From 1.21 eV to 1.43 eV, ε₁ is negative for one polarisation and positive for another, and that is the widest of several such stretches. But to count as hyperbolic it has to be larger in size than ε₂ in both, and no such range is 0.05 eV wide. Within that stretch it comes nearest at 1.32 eV, where ε is −0.82 + 24i across c and 9.0 + 17i along c."]}, "run_times": {"this_property": ["r²SCAN single point with independent-particle optics (16 atoms, 245 k-points, 215 bands, k·p interpolation between the k-points): 1.8 min on 4 vCPUs (AMD EPYC)."]}}